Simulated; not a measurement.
{"formula": "HfRhPt6", "space_group": "P4/mmm", "property": "optical response and colour of a metal", "method": {"name": "r²SCAN", "program": "dft", "known_error": "In our tests on 21 metals, its reflectance near 633 nm missed the measured one by 4 percentage points in the median, but by 19 to 28 in copper, TiN and AuAl₂, and in an earlier test by 38 in VN."}, "notes": ["The spectrum is that of independent particles, without local fields or spin–orbit coupling. The free electrons' damping isn't calculated, but taken as 0.1 eV. The transitions between bands are smeared by 0.1 eV, and their lifetimes, which would smooth peaks and dips, are left out.", "A reflectance is a flat surface's at normal incidence, and the colour is that of its mirror reflection in daylight. They and ε are means over polarisations. The film is free-standing and has that mean ε, and the sunlight is AM1.5G. The sphere is far smaller than the wavelength, and a value for a range is a mean over photon energy. The dip is the lowest clear local minimum from 390 to 750 nm, and its place is only rough.", "These are the figures of the magnetic order that is given, and can change much with that order. The plasma energy and colour can be far off if the moments are false.", "The lowest plasmon is taken as the first energy at which ε₁ rises through zero with an ε₂ under 2, or under 5 if that zero is sharp.", "The remaining notes are on the crystal's structure and ground state.", "The magnetic orders were compared without spin–orbit coupling, which is strong on Rh, and can change which is lowest.", "r²SCAN can give a metal moments that are too large, or that the real one lacks, and can choose the wrong order."], "values": {"unscreened_plasma_energy_of_free_electrons_eV": 4.61, "least_unscreened_plasma_energy_over_polarisations_eV": 4.35, "polarisation_of_plasmon_and_onset": "none, as they are those of the mean ε", "lowest_plasmon_eV": null, "interband_onset_eV": null, "reflectance_percent": {"450 nm": 63, "550 nm": 63, "633 nm": 59, "650 nm": 58}, "permittivity_at_633_nm": {"ε1": 3.6, "ε2": 31}, "dip_in_reflectance": {"wavelength_nm": 660, "reflectance_percent": 58}, "interband_ε2": {"0.5 eV": 102, "0.75 eV": 76, "1 eV": 42, "1.25 eV": 30, "1.5 eV": 27, "2 eV": 31, "3 eV": 17, "5 eV": 9.1}, "colour_CIELAB": {"L*": 83, "a*": -3, "b*": 0, "C*": 3}, "sunlight_absorbed_by_an_opaque_piece_percent": 35, "daylight_through_a_10_nm_film_percent": 13, "width_of_hyperbolic_range_eV": 0.0, "absorption_of_a_small_sphere_in_water_um2_per_um3": {"400 to 700 nm": 11, "700 to 1350 nm": 4.4}, "mean_interband_ε2_from_800_to_2500_nm": 52}, "structure": {"cell": {"a": 5.597, "c": 3.979}, "sites": [["Hf", "1a", 0, 0, 0], ["Rh", "1c", 0.5, 0.5, 0], ["Pt", "2f", 0, 0.5, 0], ["Pt", "4k", 0.2519, 0.2519, 0.5]], "relaxed_in": "r²SCAN", "starting_structure": "a calculated one from the Alexandria database"}, "ground_state": {"method": "r²SCAN", "program": "dft", "energy_above_hull_meV_per_atom": 59, "magnetic_order": "ferromagnetic"}, "notes_on_the_results": {"notes": ["The free electrons' plasma energy is 4.61 eV (4.7 across c and 4.4 along c). The mean ε₁ first rises through zero at 1.53 eV, but with an ε₂ of 28 that is too damped to count as a plasmon. The mean ε has no plasmon up to 24 eV.", "The mean ε₂ of the transitions between bands is already over 1 at 0.3 eV, the lowest energy that is looked at, so no onset is given.", "At 633 nm, depending on the polarisation, it reflects 57% across c and 62% along c, a contrast of 5 points.", "The absorption of a small sphere of it in water has no strong, clear peak between 0.5 and 5 eV, but rises to 59 μm² per μm³ by 5 eV. The sphere's plasmon needs ε₁ near −3.5 and a small ε₂.", "From 1.35 eV to 1.71 eV, ε₁ is negative for one polarisation and positive for another. But to count as hyperbolic it has to be larger in size than ε₂ in both, and no such range is 0.05 eV wide. Within that stretch it comes nearest at 1.47 eV, where ε is −4.7 + 26i across c and 5.2 + 31i along c."]}, "run_times": {"this_property": ["r²SCAN single point with independent-particle optics (8 atoms, 700 k-points, 175-point k-mesh for the optics, 157 bands, k·p interpolation between the k-points, spin-polarised): 3.0 min on 4 vCPUs (Intel Xeon)."]}}